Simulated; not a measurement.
{"formula": "ScMoO4Br", "space_group": "C2/m", "property": "effective masses", "method": {"name": "r²SCAN without spin–orbit coupling or phonons, as the bare bands' conductivity masses, averaged over each edge's carriers at 300 K", "program": "The DFT code and BoltzTraP2 26.3.1", "known_error": "We have no test on bands as narrow as its holes', whose masses depend strongly on the functional, and whose real carriers often hop as small polarons, while in our tests the electrons' masses of 12 semiconductors were 8% off HSE06's."}, "notes": ["A carrier's mass is the harmonic mean over directions.", "The distance to the next band is the least at one k-point, among the states within 0.1 eV of the edge.", "Values are capped at 50 mₑ. A heavier mass is only rough, and the interpolation's noise can make it far too light.", "Coordinates of k are in the reciprocal axes of the conventional cell.", "The remaining notes are on the crystal's structure and ground state.", "The gap in r²SCAN is typically 20 to 30% too narrow, by our tests."], "structure": {"cell": {"a": 9.491, "b": 6.973, "c": 9.648, "beta": 119.94}, "sites": [["Sc", "4i", 0.1843, 0, 0.2259], ["Mo", "4i", 0.3707, 0, 0.6705], ["O", "4i", 0.232, 0, 0.4628], ["O", "4i", 0.4294, 0, 0.2992], ["O", "8j", 0.1629, 0.2946, 0.244], ["Br", "4i", 0.1425, 0, 0.9289]], "relaxed_in": "r²SCAN", "starting_structure": "a calculated one from the Alexandria database"}, "values": {"electron_mass_mₑ": 1.5, "electron_masses_by_direction_mₑ": {"along b": 0.98, "at 3° from a": 1.2, "at 3° from the normal to the ab plane": 6.3}, "electron_density_of_states_mass_mₑ": 1.7, "effective_density_of_conduction_states_at_300_K_per_cm3": 5.6e+19, "conduction_bottom_at": "Γ", "distance_to_the_next_conduction_band_eV": 0.13, "hole_mass_mₑ": 4.7, "hole_masses_by_direction_mₑ": {"along b": 2.1, "along a": 6.0, "normal to the ab plane": "over 50"}, "hole_density_of_states_mass_mₑ": 6.3, "effective_density_of_valence_states_at_300_K_per_cm3": 4e+20, "valence_top_at": "zone-boundary point k = (1, 0, −0.5)", "distance_to_the_next_valence_band_eV": 0.44}, "ground_state": {"method": "r²SCAN", "program": "dft", "energy_above_hull_meV_per_atom": 3, "magnetic_order": "none"}, "notes_on_the_results": {"notes": ["Holes, whose edge lies at the zone-boundary point k = (1, 0, −0.5): 2.12 mₑ along b, 6.05 along a and 300 normal to the ab plane, with a harmonic mean of 4.68. Their density-of-states mass, with all bands and valleys, is 6.31 mₑ. At the edge's own wavevector, the next band lies 0.59 eV lower. Among the states within 0.1 eV of the edge, that vertical distance falls to about 0.44 eV."]}, "run_times": {"this_property": ["r²SCAN single point with band energies, 5 runs (14 atoms, 45 k-points): from 6 s (bands at 259 k-points) to 28 s (bands at 320 k-points) on 16 vCPUs, summing to 74 s.", "BoltzTraP2, band interpolation and Boltzmann transport (14 atoms, 5 bands, 575 irreducible k-points): 5 s on 4 vCPUs (Intel Xeon).", "Together these used 20 vCPU-minutes."]}}